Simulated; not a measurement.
{"formula": "Y4CuC2S", "space_group": "P-6m2", "property": "Bader charges", "method": {"name": "r²SCAN, with Bader's analysis of the density", "program": "our DFT code", "known_error": "In our tests on over 100 crystals, our DFT code's and VASP's mean charges of an element differed by 0.01 e in the median, and by about 0.3 e at most, in perchlorates, where our DFT code's match a calculation with all the electrons."}, "notes": ["Sites are numbered by element in the order of the structure's list, and are given only where an element's atoms differ by 0.05 e or more.", "A Bader charge is not an oxidation state: in a salt it's usually smaller, and in an alloy it also counts how the atoms share the space.", "Our own script averages the atoms' charges, and gives any maximum of the density on a bond between two like atoms of a non-metal or metalloid to those atoms.", "Electrons between the atoms, as in an electride, count as an atom's unless the density has a maximum there."], "structure": {"cell": {"a": 3.691, "c": 13.155}, "sites": [["Y", "2g", 0, 0, 0.3573], ["Y", "2h", "1/3", "2/3", 0.1538], ["Cu", "1a", 0, 0, 0], ["C", "2i", "2/3", "1/3", 0.2544], ["S", "1d", "1/3", "2/3", 0.5]], "relaxed_in": "r²SCAN", "starting_structure": "a calculated one from the Open Quantum Materials Database"}, "values": {"mean_charges_e": {"Y": 1.79, "Cu": -1.11, "C": -2.28, "S": -1.47}, "charges_of_unlike_sites_e": {"Y1": 1.86, "Y2": 1.71}, "mean_basin_volumes_Å3": {"Y": 15.0, "Cu": 27.1, "C": 20.8, "S": 26.8}}, "ground_state": {"method": "r²SCAN", "program": "our DFT code", "energy_above_hull_meV_per_atom": 88, "magnetic_order": "none"}, "run_times": {"this_property": ["Our DFT code, r²SCAN single point with Bader charges (8 atoms, 784 k-points): 20 s on 4 vCPUs (AMD EPYC)."]}}